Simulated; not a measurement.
{"formula": "NaPt3B", "space_group": "P6/mmm", "property": "orbital make-up of the electronic states", "method": {"name": "r²SCAN, with Löwdin's projections of the states", "program": "our DFT code", "known_error": "In our tests on 61 crystals, our DFT code and VASP agreed within 0.05 eV on a centre and 1 point on a share nine times in ten, but another choice of orbitals often changes a share by 10 to 60% of itself, and typically moves a centre by 0.1 eV, or by 0.3 for an early metal's d and 0.7 for a metal's p."}, "notes": ["Our DFT code projects the states on free atoms' orbitals, made orthogonal by Löwdin's method, and our own script averages over energy, so counts and shares are approximate.", "A shell's centre is the mean energy of the middle 80% of its filled states, over all its element's atoms, and its marks are the means around their 10% and 90% points. Its count includes its share of the bonds, so a formally empty shell has one too.", "Energies are from the Fermi level, and states are counted down to −12 eV, or −17 for B 2p. A shell may have gaps between its marks, so its centre is a mean and needn't be a level. Weight in a distant band can pull a mark far out, and the centre too.", "Densities of states are of both spins, and are converged to about 5%, except beside narrow peaks and in dips. Those at the Fermi level are averaged over about 0.1 eV, so beside a steep edge they take in its tail.", "The rest of the states lies in shells that aren't named, such as most elements' outer s, or in no orbital, as between the atoms. Most metals' empty p shells aren't projected on, so their neighbours' counts and shares take in part of that weight.", "These states are calculated without spin–orbit coupling, which would split Pt 5d."], "caution": "The crystal's structure or ground state is in some doubt; see the notes after the results.", "values": {"filled_shells": {"Pt 5d": {"electrons_per_atom": 9.0, "centre_eV": -3.47, "lower_mark_eV": -6.2, "upper_mark_eV": -1.4}, "B 2p": {"electrons_per_atom": 2.5, "centre_eV": -5.46, "lower_mark_eV": -7.6, "upper_mark_eV": -1.4}}, "states_at_the_fermi_level_per_eV_per_atom": 0.27, "mean_states_per_eV_per_atom_in_ranges_from_the_fermi_level": {"−1.5 to 0 eV": 0.47, "−0.3 to 0 eV": 0.27, "0 to 0.3 eV": 0.29, "0 to 1.5 eV": 0.25}, "shares_at_the_fermi_level_percent": {"Pt 5d": 69, "B 2p": 9, "the rest": 23}, "states_at_the_fermi_level_per_eV_per_atom_of_its_element": {"Pt 5d": 0.31, "B 2p": 0.12}}, "structure": {"cell": {"a": 5.56, "c": 5.523}, "sites": [["Na", "1a", 0, 0, 0], ["Na", "1b", 0, 0, 0.5], ["Pt", "6i", 0.5, 0, 0.2577], ["B", "2c", "1/3", "2/3", 0]], "relaxed_in": "r²SCAN", "starting_structure": "a calculated one from the Materials Project"}, "ground_state": {"method": "r²SCAN", "program": "our DFT code", "energy_above_hull_meV_per_atom": 0, "magnetic_order": "none"}, "notes_on_the_results": {"notes": ["Within 1.5 eV of the Fermi level the density of states, per eV and atom and averaged over about 0.1 eV, is highest (0.96) at the lower end of that range. Within 1.5 eV of the Fermi level it is lowest (0.15) at +0.95 eV.", "The remaining notes are on the crystal's structure and ground state.", "Learned potentials relaxed some other structures of this formula and put them higher, and DFT didn't calculate them, so one may still be lower."]}, "run_times": {"this_property": ["Our DFT code, r²SCAN single point with density of states (10 atoms, 448 k-points, 2,352-point k-mesh for the density of states): 12 s on 16 vCPUs (AMD EPYC)."]}}